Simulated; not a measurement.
{"material": "amorphous In₄₇Ga₃₀Sn₂₃ oxide", "nominal_atomic_percent": {"Ga": 11.47, "In": 17.97, "O": 61.76, "Sn": 8.8}, "how_its_cells_were_made": "The learned potential PET-MAD-S 1.6 cooled 6 melts of about 102 atoms (starting temperature 3400 to 3800 K) at 74 to 83 K/ps, with its pressure corrected to DFT's, to 45% of their starting temperature, and then to 300 K in a few ps. VASP, in r²SCAN+rVV10 without spin, then relaxed each glass's atoms and volume at 0 K. Springs kept the hot anions from pairing. So fast a quench leaves more disorder than a real glass has, and the composition may really crystallise or unmix.", "cell": "Number 6 of 6. One cell's values scatter about the glass's.", "atoms_in_the_cell": {"Ga": 11, "In": 19, "O": 63, "Sn": 9}, "structure": {"method": "A learned potential's quench, last relaxed in r²SCAN+rVV10 by our DFT code.", "cubic_cell_side_angstrom": 10.922, "positions_angstrom": {"Ga": [[2.78, 8.43, 6.45], [2.61, 9.2, 3.19], [8.96, 4.38, 1.31], [0.8, 2.6, 6.47], [1.05, 5.54, 8.7], [6.24, 6.4, 6.24], [10.9, 7.57, 3.09], [3.5, 4.45, 6.99], [6.12, 1.12, 0.94], [10.32, 6.8, 0.09], [9.19, 1.5, 1.72]], "In": [[0.18, 0.26, 10.87], [6.41, 3.12, 6.92], [1.35, 3.77, 0.55], [5.1, 9.48, 8.13], [4.31, 6.49, 9.19], [0.98, 1.84, 3.44], [9.65, 10.67, 4.77], [7.57, 0.73, 9.29], [2.18, 8.83, 9.95], [9.01, 5.67, 7.17], [5.19, 9.02, 0.56], [7.35, 6.42, 9.83], [6.93, 5.99, 2.68], [8.38, 9.04, 0.89], [3.46, 1.29, 8.61], [9.08, 3.42, 4.86], [6.67, 1.07, 4.12], [5.81, 8.72, 3.98], [3.06, 0.89, 1.22]], "O": [[2.41, 0.12, 3.21], [7.71, 9.95, 4.78], [3.89, 10.34, 9.65], [1.88, 10.21, 0.67], [2.58, 2.67, 2.33], [7.04, 10.5, 0.0], [9.78, 1.47, 3.53], [8.87, 2.79, 0.34], [3.15, 4.87, 0.47], [0.35, 1.95, 1.24], [3.21, 9.36, 4.96], [4.16, 8.26, 2.61], [4.47, 2.96, 7.63], [6.74, 8.27, 1.96], [10.62, 5.13, 0.99], [1.94, 7.01, 5.68], [10.89, 6.49, 7.52], [1.68, 7.81, 2.41], [5.2, 10.64, 4.11], [0.99, 6.91, 10.09], [7.02, 10.26, 7.89], [8.89, 5.08, 9.21], [5.65, 5.04, 9.9], [9.62, 9.65, 6.85], [7.41, 1.29, 2.23], [4.86, 5.74, 7.17], [3.58, 7.59, 0.1], [7.66, 2.07, 5.57], [3.37, 8.15, 8.14], [7.71, 5.64, 0.85], [7.38, 7.01, 7.72], [1.19, 9.31, 6.83], [7.69, 2.59, 8.45], [9.8, 1.08, 9.2], [10.58, 1.07, 6.1], [2.21, 5.16, 2.9], [9.61, 10.68, 1.25], [9.94, 3.58, 7.01], [4.89, 5.41, 2.49], [8.35, 4.32, 3.08], [4.87, 2.25, 4.48], [5.15, 2.82, 1.65], [4.14, 0.15, 6.96], [0.46, 3.91, 9.5], [2.84, 5.18, 8.67], [4.83, 10.85, 1.46], [5.77, 8.44, 6.27], [9.82, 7.69, 1.7], [3.52, 4.57, 5.03], [3.02, 2.31, 10.47], [7.4, 4.77, 6.08], [1.61, 4.28, 6.7], [2.12, 1.81, 5.25], [10.79, 6.29, 4.41], [0.27, 3.54, 4.54], [6.44, 6.81, 4.45], [8.94, 7.41, 5.78], [5.83, 7.99, 9.71], [10.9, 9.05, 4.26], [0.43, 9.81, 9.36], [8.93, 7.78, 10.21], [5.75, 1.87, 10.19], [1.43, 1.47, 7.98]], "Sn": [[4.07, 3.7, 3.27], [4.67, 3.57, 10.77], [0.12, 10.85, 7.7], [3.62, 0.53, 5.04], [1.54, 5.19, 4.81], [7.77, 8.86, 6.64], [9.53, 3.18, 9.07], [3.25, 6.5, 1.81], [10.91, 7.86, 6.01]]}}, "density": {"method": "The volume that VASP's r²SCAN+rVV10 gave after the learned potential's quench.", "known_error": "It was 4% from the measured density (root mean square) in 45 oxide glasses and dense films.", "g_per_cm3": 6.4}, "thermal_conductivity": {"method": "Calculated by the harmonic theory of Allen and Feldman, in r²SCAN+rVV10 without spin, by our plane-wave PAW DFT code. That relaxed the cell's atoms again at its volume, to 0.003 eV/Å, and found its force constants by perturbation theory, at 500 eV and Γ. They were interpolated to 4×4×4 wavevectors, with the long-ranged forces of the Born charges. A mode's diffusivity sums its couplings to the others by the heat flux, and we gave that sum's delta function a Gaussian's standard deviation of 1 meV, which is four spacings of the lower half of the modes. The modes have Bose–Einstein statistics, and the structure is frozen at every temperature. Anharmonicity, the long free paths of sound waves, any electrons' heat and a film's interfaces are left out.", "known_error": "It usually reads low, and it failed its check on films. For about 55 bulk oxide glasses at room temperature, it gave a median 0.8 of the measured value, and 0.65 to 1.1 for eight in ten. About a quarter of those were measured as diffusivities, which we multiplied by our own heat capacities. For 19 oxide and nitride films the median was 0.8 too, but that range was 0.5 to 1.6, and it predicted the changes between one laboratory's films no better than assuming none. In–Zn and In–Ga–Zn oxides read 0.45 to 0.75, and no oxide of Hf or Zr could be checked. Other temperatures are nearly unchecked, and the cold values can be much lower still, as Si₃N₄'s was at 100 K.", "at_300_k_w_per_m_k": 0.809, "along_x_y_and_z_at_300_k_w_per_m_k": [0.806, 0.867, 0.755], "by_temperature_w_per_m_k": {"100 K": 0.452, "150 K": 0.596, "200 K": 0.695, "250 K": 0.762, "300 K": 0.809, "400 K": 0.866, "500 K": 0.897, "600 K": 0.915}}, "dielectric_response": {"method": "Perturbation theory in r²SCAN+rVV10 by our DFT code, on a shifted 2×2×2 mesh, with the ions' part from the harmonic modes at Γ. One soft mode can dominate that part in a cell.", "known_error": "These weren't themselves checked against measurements. In 356 oxide cells both constants were a median 2% above those of a method in VASP, whose static constant erred by about 25% against measured oxides. That one was 1.6 to 1.8 times too high for five of nine films with much La or Zr, and only 0.4 to 0.6 of the four highest measured constants, those of Nb₂O₅, SrTa₂O₆, LaLuO₃ and a bismuth borate.", "electronic_dielectric_constant": 4.23, "static_dielectric_constant": 15.7, "mean_born_charges_e": {"Ga": 3.01, "In": 3.29, "O": -2.09, "Sn": 4.02}}, "run_times": ["r²SCAN+rVV10 relaxation, perturbation theory with a field and Allen–Feldman sums in our DFT code (102 atoms): 738 s on 16 vCPUs (AMD EPYC)."]}